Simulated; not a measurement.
{"formula": "Rb3KMn2Cl9", "space_group": "P-3m1", "property": "band gap", "method": {"name": "HSE06, without phonons or spin–orbit coupling", "program": "dft", "known_error": "In our tests HSE06 and r²SCAN disagreed on which magnets are half-metals, as on Co₂MnSi and Co₂FeSi, and we have no test of one spin's gap against measurement."}, "notes": ["HSE06 exaggerates a metal's splitting of the spins, and can make a half-metal of one that really has no such gap, or no moments.", "The calculation keeps the crystal's symmetry, so it could miss a gap that needs orbitals or charges to order, or atoms to pair.", "The remaining notes are on the crystal's structure and ground state.", "r²SCAN+U+rVV10 can choose the wrong magnetic order, or give one to a crystal that really has none."], "caution": "The crystal's structure or ground state is in some doubt; see the notes after the results.", "structure": {"cell": {"a": 7.092, "c": 9.76}, "sites": [["Rb", "1a", 0, 0, 0], ["Rb", "2d", "1/3", "2/3", 0.2845], ["K", "1b", 0, 0, 0.5], ["Mn", "2d", "1/3", "2/3", 0.8453], ["Cl", "3e", 0.5, 0, 0], ["Cl", "6i", 0.1707, 0.8293, 0.7129]], "relaxed_in": "r²SCAN+U+rVV10 (U = 1.7 eV on Mn)", "starting_structure": "a calculated one from the Alexandria database"}, "values": {"band_gap_eV": 0.0, "gap_of_one_spin_eV": 5.34, "sizes_of_the_largest_moments_within_atomic_spheres_μB": {"Mn": 4.17}}, "ground_state": {"method": "r²SCAN+U+rVV10", "program": "dft", "energy_above_hull_meV_per_atom": 38, "band_gap_eV": 0.0, "magnetic_order": "ferromagnetic", "kind_of_order_is_decided_in_this_method": false}, "notes_on_the_results": {"notes": ["It is a half-metal in HSE06: the minority spin has a gap of 5.34 eV, with the Fermi level about 1.4 eV above the gap's lower edge.", "In r²SCAN+U+rVV10 it is a half-metal too.", "The remaining notes are on the crystal's structure and ground state.", "The magnetic order is undecided, since the lowest states are too close to rank with confidence.", "The ground state's Fermi level lies about 0.2 eV below a gap of about 3.2 eV, with 1 hole between them for every 15 atoms.", "The crystal comes out as a metal with its U, which suits insulators: a U favours moments, and an order of charges or orbitals that would open a gap can be missed."]}, "run_times": {"this_property": ["HSE06 single point with band energies (15 atoms, 36 k-points, bands at 3 k-points, spin-polarised): 46 s on 16 vCPUs (AMD EPYC).", "HSE06 single point with band energies (15 atoms, 36 k-points, bands at 3 k-points, spin-polarised): 28 s on 32 vCPUs (AMD EPYC).", "PBEsol+U single point, 2 runs (15 atoms, 9 k-points, spin-polarised): 5 to 8 s each on 4 vCPUs.", "PBEsol+U search for the lowest filling of the orbitals (15 atoms, 9 k-points, spin-polarised, light settings): 7 s on 4 vCPUs (Intel Xeon).", "Together these used 29 vCPU-minutes."]}}